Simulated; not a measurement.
{"step": "Pt(CH3)2* + O* → Pt(CH2)(CH3)* + OH*", "face": "Pt(111)", "about": "Part of a network of reactions for the thermal atomic layer deposition of Pt on itself. The slab was cut from the crystal at rev-vdW-DF2's lattice (a = 3.954 Å), and is 6.8 Å thick, with its lowest 50% of atoms held. In rev-vdW-DF2's tests of this slab with Cl, CO and an adatom, a finer k-mesh than the energies' moved an energy of adsorption by up to 0.02 eV (1.5%), a wider cell (where the site was the same) by 0.03 eV (1.7%), and more held layers by 0.04 eV (2.7%), where the percentages are of those energies' mean size.", "method": "Plane-wave PAW DFT in our DFT code. rev-vdW-DF2 made the structures and vibrations, from starts that learned potentials proposed, and r²SCAN+rVV10, optB88-vdW and RPBE are single points on those structures. optB88-vdW is close kin to rev-vdW-DF2, so their agreement shows little, and RPBE has no dispersion, so it binds large fragments too weakly. A star marks what is adsorbed. Each fragment is alone in its cell on a clean face, where a film that grows is crowded and rough. Energies are electronic, with no zero-point energy unless they say so. The slab is Pt76, with its lowest 38 atoms held, in a cell of 1.29 nm² by 25 Å, with a dipole correction. Its k-mesh is 2×2 shifted for structures and 3×3 shifted for energies, which are extrapolated from a Gaussian smearing of 0.2 eV. Each energy had a search for lower electronic states. rev-vdW-DF2's also tested for a magnet, and the other methods have spin only where it found one. Wavenumbers are with the slab held still, so by the reduced mass the stretch of a bond to one of its atoms is too low, by up to about half where that atom is much the lighter. Reactants and products are each at their lowest found, and apart, from runs that aren't among those timed here. Atoms count as bonded within 1.22 times the sum of their covalent radii plus 0.1 Å, and hollows of different stacking aren't told apart.", "search": "The learned potential PET-MAD began 18 scans and 40 guesses with the bonds half made, and refined the lowest, which it also tried at 24 other places. Another learned potential climbed from 32 copies of the lowest tops. DFT tried 3 of the lowest paths, and a lower one may exist. Moves between sites and conformers are taken to be faster than the step. One calculator jumped between all these structures, which is the likely cause of any warning on its trajectory's energy.", "known_errors": ["Against 15 barriers of small molecules on Ru, Rh, Ir and NiAl, derived from measurements (three are those of functionals that match molecular beams, one of them RPBE), the mean absolute error was 0.41 eV (46% of the mean size) in rev-vdW-DF2, 0.50 (55%) in r²SCAN+rVV10, 0.35 (39%) in optB88-vdW and 0.16 (18%) in RPBE. On average rev-vdW-DF2 put the 7 from the gas 0.56 eV (77%) too low, the 5 splittings on the surface 0.29 eV (31%) too low and the 3 recombinations 0.28 eV (22%) too high. In rev-vdW-DF2, 29 differences between them of over 0.2 eV (0.87 on average) were 58% off, and 86% had the right sign. So rev-vdW-DF2 missed our pass mark (0.2 eV and 25%, with differences under 50% off and 85% right in sign). RPBE met it. Trends between faces are barely tested. No measured case had a halogen, a precursor or a large ligand, or was on Mo or a silicide.", "In all 26 whole reactions that were checked against tabulated enthalpies (of metal halides, carbonyls and RuO₄), all four methods put the way from the gaseous precursor to the film too far uphill, by a mean 1.6 to 1.9 eV a molecule (47% to 57% of the mean size). Their spread doesn't show this error, and how it's shared among the steps is unknown.", "A random 162 steps were searched again on PET-MAD alone, about three times as hard and from another seed. In rev-vdW-DF2 its top was over 0.1 eV lower (about 14% of a typical barrier) in 24, and that much higher in 11. Only 10 of the lower ones were converged saddles that lead to the products, and those were at most 0.5 eV lower.", "As a test of the program alone, VASP made r²SCAN+rVV10 single points on the same structures for 1099 steps of smaller fragments without spin. Its barriers differed from our DFT code's by a mean 0.004 eV (0.6% of their mean size), and by at most 0.03."], "outcome": "The top is a saddle that was converged on DFT's forces, with a negative curvature along its mode. DFT relaxations from its two sides gave the structures before and after it. Those could stop at 0.05 eV/Å, so either may be a shelf and no true minimum.", "top_above_the_reactants_eV": {"rev-vdW-DF2": 1.11, "r²SCAN+rVV10": 1.19, "optB88-vdW": 1.22, "RPBE": 1.3, "range": "0.19 eV, 16% of their mean size (0.11 eV without RPBE)"}, "reaction_energy_eV": {"rev-vdW-DF2": -0.31, "r²SCAN+rVV10": -0.36, "optB88-vdW": -0.24, "RPBE": -0.19, "range": "0.17 eV, 62% of their mean size (0.12 eV without RPBE)", "signs": "agree"}, "rates": {"about": "By transition-state theory, at kT/h over the highest in free energy of the top and the two sides, with no tunnelling, diffusion or count of equivalent paths. Where two fragments meet, a constant is per site, and is to be multiplied by both coverages. The adsorbate's atoms vibrate harmonically on a rigid slab, with imaginary modes and those under 50 cm⁻¹ raised to that, which understates the entropy of what is loosely bound.", "°C": [200, 300, 400], "forward": {"rev-vdW-DF2_zero_point_change_to_the_top_eV": -0.16, "rev-vdW-DF2_prefactor_over_the_top_at_300_°C_per_s": "4.5e+11", "log10_rate_constant_per_s": {"rev-vdW-DF2": [1.4, 3.2, 4.5], "r²SCAN+rVV10": [0.6, 2.6, 3.9], "optB88-vdW": [0.3, 2.3, 3.7], "RPBE": [-0.5, 1.6, 3.1], "range": [1.9, 1.6, 1.4], "range_without_RPBE": [1.1, 0.9, 0.8]}}, "backward": {"rev-vdW-DF2_zero_point_change_to_the_top_eV": -0.16, "rev-vdW-DF2_prefactor_over_the_top_at_300_°C_per_s": "4.8e+12", "log10_rate_constant_per_s": {"rev-vdW-DF2": [-0.8, 1.6, 3.3], "r²SCAN+rVV10": [-2.2, 0.4, 2.3], "optB88-vdW": [-1.2, 1.3, 3.0], "RPBE": [-1.6, 1.0, 2.7], "range": [1.4, 1.2, 1.0], "range_without_RPBE": [1.4, 1.2, 1.0]}}}, "in_rev-vdW-DF2": {"apart": {"Pt(CH3)2*": "Pt to 3 Pt", "O*": "O to 3 Pt", "Pt(CH2)(CH3)*": "Pt to 3 Pt; C to 1 Pt", "OH*": "O to 2 Pt"}, "along_the_path": {"before": {"eV_against_the_top_on_the_structures_mesh": -1.14, "parting_C2–H5_Å": 1.1, "forming_H5–O10_Å": 3.31, "bonded": "Pt to 3 Pt; O to 3 Pt"}, "top": {"eV_against_the_top_on_the_structures_mesh": 0.0, "parting_C2–H5_Å": 1.26, "forming_H5–O10_Å": 1.5, "bonded": "Pt to 3 Pt; C to 1 Pt; O to 2 Pt"}, "after": {"eV_against_the_top_on_the_structures_mesh": -1.2, "parting_C2–H5_Å": 2.27, "forming_H5–O10_Å": 0.98, "bonded": "Pt to 3 Pt; C to 1 Pt; O to 2 Pt"}}, "at_the_top": {"bonds_to_the_slab_Å": {"Pt1–Pt(s)": [2.59, 2.59, 2.72], "C2–Pt(s)": [2.27], "O10–Pt(s)": [2.04, 2.04]}, "own_bonds_Å": {"Pt1–C2": 2.03, "C2–H5": 1.26, "Pt1–C6": 2.03}, "bader_charge_e": -0.43, "bader_charges_e": {"Pt1": 0.23, "C2": -0.31, "C6": -0.15, "O10": -0.74}, "work_function_eV": {"clean": 5.95, "with_it": 5.3}, "d_band_centre_of_the_bonded_atoms_when_clean_eV": -2.18, "largest_move_of_a_slab_atom_Å": 0.18, "wavenumbers_cm-1": "847i 59 70 90 100 124 127 142 218 325 416 482 538 577 638 685 715 754 756 1157 1215 1274 1319 1368 1371 2902 2917 3005 3005 3023", "structure_Å": "Pt1 0.00 0.00 2.01; C2 -0.80 -1.83 2.37; H3 -1.70 -1.58 2.95; H4 0.01 -2.32 2.95; H5 -1.25 -2.88 1.82; C6 0.49 1.13 3.63; H7 1.27 0.60 4.21; H8 -0.41 1.30 4.24; H9 0.88 2.09 3.25; O10 -1.83 -4.21 1.47; Pt(s) -0.77 -1.78 0.10; Pt(s) -1.22 1.07 -0.01; Pt(s) 1.61 -0.16 -0.01; Pt(s) -3.08 -3.47 0.04; Pt(s) -0.42 -4.61 0.05"}}, "run_times": ["a search for a fragment's poses with the learned potential PET-MAD (85 atoms): 702 s on 16 vCPUs (Intel Xeon).", "a search for a step's saddles with the learned potential PET-MAD (86 atoms): 797 s on 16 vCPUs (Intel Xeon).", "rev-vdW-DF2 search for a saddle and its ends in our DFT code, with the learned potential PET-MAD choosing the steps, 2 runs (86 atoms): 2,702 to 2,715 s each on 16 vCPUs (Intel Xeon).", "rev-vdW-DF2 relaxation of a slab in our DFT code (76 atoms): 85 s on 16 vCPUs (Intel Xeon).", "rev-vdW-DF2 single point on a slab in our DFT code, with a search for lower electronic states, 3 runs (76 to 86 atoms): 26 to 735 s each on 16 vCPUs (AMD EPYC).", "r²SCAN+rVV10 single point on a slab in our DFT code, with a search for lower electronic states, 2 runs (76 to 86 atoms): 201 to 353 s each on 16 vCPUs (AMD EPYC).", "optB88-vdW single point on a slab in our DFT code, with a search for lower electronic states, 2 runs (76 to 86 atoms): 106 to 257 s each on 16 vCPUs (AMD EPYC, Intel Xeon).", "RPBE single point on a slab in our DFT code, with a search for lower electronic states, 2 runs (76 to 86 atoms): 88 to 150 s each on 16 vCPUs (Intel Xeon).", "searches for saddles and their ends with a learned potential, and not DFT (86 atoms): 15 s on one shared H100.", "rev-vdW-DF2 force constants of an adsorbate by finite differences in our DFT code, 2 runs (86 atoms): 1,000 to 1,308 s each on 16 vCPUs (AMD EPYC, Intel Xeon)."]}